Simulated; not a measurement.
{"formula": "CaIrO3", "space_group": "R-3", "property": "a calculation that gave no result", "of": {"calculation": "magnetocrystalline anisotropy", "settings": {"functional": "r2SCAN", "self-consistent": false}}, "method": {"name": "magnetocrystalline anisotropy, for the crystal as relaxed in r²SCAN", "program": "dft"}, "notes": ["The remaining notes are on the crystal's structure and ground state.", "Without a U, r²SCAN can turn an insulating oxide or halide with moments into a metal.", "The magnetic orders were compared without spin–orbit coupling, which is strong on Ir, and can change which is lowest.", "r²SCAN can give a metal moments that are too large, or that the real one lacks, and can choose the wrong order."], "caution": "The crystal's structure or ground state is in some doubt; see the notes after the results.", "structure": {"cell": {"a": 5.456, "c": 14.7}, "sites": [["Ca", "6c", 0, 0, 0.1366], ["Ir", "6c", 0, 0, 0.3386], ["O", "18f", 0.014, 0.384, 0.9271]], "relaxed_in": "r²SCAN", "starting_structure": "a calculated one from the Open Quantum Materials Database"}, "ground_state": {"method": "r²SCAN", "program": "dft", "energy_above_hull_meV_per_atom": 110, "magnetic_order": "antiferromagnetic", "kind_of_order_is_decided_in_this_method": false}, "notes_on_the_results": {"notes": ["The anisotropy is not settled, since the spins' response to spin–orbit coupling could not be solved.", "The remaining notes are on the crystal's structure and ground state.", "The crystal lies 110 meV per atom above another structure of this formula, a measured one (COD 9010357) in space group Cmcm.", "The magnetic order is undecided, since the lowest states are too close to rank with confidence.", "The Ir ions lie on a symmetry axis and, by a rough count from the net moment, may have their d level partly filled, and no run started from a Jahn–Teller distortion that alternates from ion to ion. So r²SCAN could have missed a gap that needs such a distortion, or an order of the orbitals or charges.", "Spin–orbit coupling takes the ground state's density of states at the Fermi level from 0.08 to 0.19 per eV per atom."]}, "run_times": {"this_calculation": ["r²SCAN single point with force-theorem magnetic anisotropy, stopped by an error (20 atoms, 196 k-points, spin-polarised): 42 s on 16 vCPUs (AMD EPYC)."]}}